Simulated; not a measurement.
{"formula": "CuPt3O8", "space_group": "R-3m", "property": "electric field gradients and quadrupole couplings", "method": {"name": "r²SCAN+U+rVV10 (U = 3 eV on Cu)", "program": "dft", "known_error": "These runs use the DFT code's usual PAW data, as the ground state did."}, "notes": ["The gradients are for atoms at rest. Vzz is the tensor's principal value of largest size. A coupling is the size of eQVzz/h, for the isotope's tabulated quadrupole moment Q (Stone, IAEA, INDC(NDS)-0833, 2021). A site's number counts its element's sites in the structure's order.", "Spin–orbit coupling is left out, which can move the gradients at and beside Pt. In our tests it moved some heavy elements' by next to nothing, and Bi's in Bi₂Se₃ by over half.", "The gradients are those of the magnetic state, whose order, uneven filling of the orbitals or slight distortion can give a site a gradient or an asymmetry that the structure's symmetry forbids. Where it makes a site's atoms differ, the largest is given. An NQR line leaves out the hyperfine field of that order, which would split it.", "The remaining notes are on the crystal's structure and ground state.", "The ground state's two gaps alone don't show whether spin–orbit coupling has inverted the bands.", "r²SCAN+U+rVV10 can choose the wrong magnetic order, or give one to a crystal that really has none."], "caution": "Some of these results are doubtful; see the notes after them.", "values": {"sites": {"Cu": {"Vzz_1e21_V_per_m2": -1.65, "asymmetry": 0.0, "Vzz_axis": "along c", "isotope": "63Cu", "quadrupole_coupling_size_MHz": 8.78, "highest_NQR_line_MHz": 4.39}, "Pt": {"Vzz_1e21_V_per_m2": null}, "O1": {"Vzz_1e21_V_per_m2": -7.31, "asymmetry": 0.0, "isotope": "17O", "quadrupole_coupling_size_MHz": 4.53, "highest_NQR_line_MHz": 1.36}, "O2": {"Vzz_1e21_V_per_m2": 5.59, "asymmetry": 0.94, "isotope": "17O", "quadrupole_coupling_size_MHz": 3.46, "highest_NQR_line_MHz": 0.925}}}, "structure": {"cell": {"a": 6.149, "c": 12.678}, "sites": [["Cu", "3a", 0, 0, 0], ["Pt", "9e", 0.5, 0, 0], ["O", "6c", 0, 0, 0.2569], ["O", "18h", 0.1637, 0.8363, 0.593]], "relaxed_in": "r²SCAN+U+rVV10 (U = 3 eV on Cu)", "starting_structure": "a calculated one from the Alexandria database"}, "ground_state": {"method": "r²SCAN+U+rVV10", "program": "dft", "energy_above_hull_meV_per_atom": 122, "magnetic_order": "antiferromagnetic"}, "notes_on_the_results": {"notes": ["In 10²¹ V/m², Vzz comes out as +10.1 (asymmetry 0.32) at Pt. That isn't given as a value, since it's what is left of large parts that cancel, on which our codes have disagreed.", "By Löwdin's projections in the DFT code, Cu's d orbitals hold 9.17 electrons, and dxy + dx²−y² − (dxz + dyz)/2 − dz² is −0.12, with z along the axis of Vzz. These counts move charge from anions to cations, so they compare only between sites with like neighbours, and to about 0.03 electron. A positive imbalance makes Vzz more positive, but uneven p orbitals, which aren't counted, often outweigh it.", "At O1 and O2, a coarser mesh of k-points may change the gradient by up to a quarter, or by 0.04 × 10²¹ V/m² where it is small.", "Where the asymmetry is near 1, Vzz's sign and axis say little.", "The remaining notes are on the crystal's structure and ground state.", "The electrons with a U may settle in several states, and this is the lowest that a search found in this cell.", "The crystal comes out as a metal with its U, which suits insulators: a U favours moments, and an order of charges or orbitals that would open a gap can be missed."]}, "run_times": {"this_property": ["r²SCAN+U+rVV10 single point with electric field gradients (24 atoms, 864 k-points, spin-polarised): 33 s on 16 vCPUs (Intel Xeon).", "r²SCAN+U+rVV10 single point with electric field gradients on a coarser k-mesh as a check (24 atoms, 320 k-points, spin-polarised): 2.4 min on 4 vCPUs (Intel Xeon).", "r²SCAN+U+rVV10 single point (24 atoms, 200 k-points, spin-polarised): 29 s on 16 vCPUs (AMD EPYC).", "Together these used 26 vCPU-minutes."]}}